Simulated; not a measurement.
{"formula": "Y2GeCl2", "space_group": "P-3m1", "property": "one free layer's structure and bands, and the energy to peel it off the crystal", "method": {"name": "r²SCAN+rVV10, with HSE06 for the gap that is marked so", "program": "dft", "known_error": "In our tests its exfoliation energies lay within the wide scatter of measurements for three crystals and 35% under the one measurement for a fourth, the gaps of 11 monolayers were on average a fifth narrower than tunnelling spectra give on a substrate (which itself narrows them), and the ionisation energies of three dichalcogenides were within 0.15 eV of the usual values on a substrate, so that with the narrow gaps their affinities came out 0.4 to 0.6 eV too large, while wide-gap BN's ionisation energy was 1.5 eV too small. Those tests were all without HSE06."}, "notes": ["The layer's values leave out spin–orbit coupling.", "The shortest contact between the crystal's layers is Cl–Cl.", "The layer was relaxed with about 14 Å of vacuum between its images, keeping its symmetry, and wasn't tested for distortions or unstable vibrations. Its cell is converged to about 0.3% by its stress, with any steps made between relaxations in fixed cells.", "The space group and the ground state are the bulk crystal's, as are the sizes of the errors in the later notes, though their warnings about the method hold for the layer too."], "caution": "Some of these results are doubtful; see the notes after them.", "values": {"exfoliation_energy_meV_per_Å2": 13.3, "exfoliation_energy_meV_per_atom": 38, "layer_band_gap_eV": 0.34, "layer_gap_is_direct": false, "layer_least_direct_gap_eV": 0.8, "layer_valence_top_at": "Γ", "layer_conduction_bottom_at": "M", "layer_band_gap_hse06_eV": 0.55, "layer_ionisation_energy_eV": 4.42, "layer_electron_affinity_eV": 4.08, "layer_magnetic_order": "none", "layer_thickness_between_outermost_nuclei_Å": 6.35, "layer_strain_when_freed_percent": -0.3, "layer_spacing_in_the_crystal_Å": 9.14, "shortest_contact_between_layers_Å": 3.67}, "structure": {"free_layer": {"layer_group_in_its_standard_setting": "p-3m1", "cell": {"a": 4.059, "b": 4.059, "gamma": 120.0}, "columns": ["element", "x", "y", "height_Å"], "atoms": [["Y", 0.3333, 0.6667, -1.612], ["Y", 0.6667, 0.3333, 1.612], ["Ge", 0.0, 0.0, 0.0], ["Cl", 0.6667, 0.3333, -3.177], ["Cl", 0.3333, 0.6667, 3.177]], "relaxed_in": "r²SCAN+rVV10"}, "bulk_crystal": {"cell": {"a": 4.07, "c": 9.136}, "sites": [["Y", "2d", "1/3", "2/3", 0.1761], ["Ge", "1a", 0, 0, 0], ["Cl", "2d", "1/3", "2/3", 0.6544]], "relaxed_in": "r²SCAN+rVV10", "starting_structure": "a calculated one from the Open Quantum Materials Database"}}, "ground_state": {"method": "r²SCAN+rVV10", "program": "dft", "energy_above_hull_meV_per_atom": 0, "magnetic_order": "none"}, "notes_on_the_results": {"notes": ["Where the edges lie is less sure than the gap, since other valleys may come close.", "In HSE06, by the DFT code, at the same positions and without spin–orbit coupling, the layer's gap is 0.55 eV, indirect by 0.52 eV. The crystal's gap in HSE06 is 0.44 eV.", "The remaining notes are on the crystal's structure and ground state.", "In r²SCAN+rVV10, a gap as narrow as this crystal's is often half the real one, or less."]}, "run_times": {"this_property": ["r²SCAN+rVV10 single point, 7 runs (5 atoms): from 4 s to 15 s (both of those: 256 k-points) on 4 vCPUs (AMD EPYC), summing to 54 s.", "r²SCAN+rVV10 relaxation in a fixed cell, 3 runs (5 atoms, 64 k-points, cell with vacuum): from 5 s (5 steps) to 9 s (4 steps) on 4 vCPUs (AMD EPYC), summing to 20 s.", "r²SCAN+rVV10 single point with band energies, 2 runs (5 atoms, 64 k-points, cell with vacuum): 6 s (bands at 33 k-points) and 7 s (bands at 71 k-points) on 4 vCPUs (AMD EPYC).", "HSE06 single point with band energies, 3 runs (5 atoms): from 12 s (144 k-points, bands at 1 k-point) to 15 s (144 k-points, bands at 6 k-points) on 16 vCPUs, summing to 41 s.", "Together these used 17 vCPU-minutes."]}}